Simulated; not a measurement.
{"formula": "Au2ZnSb", "space_group": "R-3m", "property": "electric field gradients and quadrupole couplings", "method": {"name": "r²SCAN", "program": "dft", "known_error": "These runs use's own PAW data, which differ from the ground state's."}, "notes": ["The gradients are for atoms at rest. Vzz is the tensor's principal value of largest size. A coupling is the size of eQVzz/h, for the isotope's tabulated quadrupole moment Q (Stone, IAEA, INDC(NDS)-0833, 2021).", "Spin–orbit coupling is left out, which can move the gradients at and beside Au and Sb. In our tests it moved some heavy elements' by next to nothing, and Bi's in Bi₂Se₃ by over half."], "caution": "Some of these results are doubtful; see the notes after them.", "structure": {"cell": {"a": 4.158, "c": 16.152}, "sites": [["Au", "6c", 0, 0, 0.267], ["Zn", "3a", 0, 0, 0], ["Sb", "3b", 0, 0, 0.5]], "relaxed_in": "r²SCAN", "starting_structure": "a calculated one from the Alexandria database"}, "values": {"sites": {"Au": {"Vzz_1e21_V_per_m2": 3.78, "asymmetry": 0.0, "Vzz_axis": "along c", "isotope": "197Au", "quadrupole_coupling_size_MHz": 50.0, "highest_NQR_line_MHz": 25.0}, "Zn": {"Vzz_1e21_V_per_m2": 6.28, "asymmetry": 0.0, "isotope": "67Zn", "quadrupole_coupling_size_MHz": 18.5, "highest_NQR_line_MHz": 5.56}, "Sb": {"Vzz_1e21_V_per_m2": 8.8, "asymmetry": 0.0, "isotope": "121Sb", "quadrupole_coupling_size_MHz": 116, "highest_NQR_line_MHz": 34.7}}}, "ground_state": {"method": "r²SCAN", "program": "dft", "energy_above_hull_meV_per_atom": 117, "magnetic_order": "none"}, "notes_on_the_results": {"notes": ["By Löwdin's projections in the DFT code, Au's d orbitals hold 9.72 electrons, and dxy + dx²−y² − (dxz + dyz)/2 − dz² is −0.02, with z along the axis of Vzz. These counts move charge from anions to cations, so they compare only between sites with like neighbours, and to about 0.03 electron. A positive imbalance makes Vzz more positive, but uneven p orbitals, which aren't counted, often outweigh it.", "The gradient at Au is less sure than the known error says. Those of linear gold(I) were 11 to 38% too small, and those of square-planar gold(III) up to 1.9 mm/s off, most of all where the measured one is near zero.", "At Zn and Sb, a coarser mesh of k-points may change the gradient by up to a quarter, or by 0.04 × 10²¹ V/m² where it is small."]}, "run_times": {"this_property": ["r²SCAN single point with electric field gradients (4 atoms, 16,000 k-points): 1.8 min on 4 vCPUs (Intel Xeon).", "r²SCAN single point with electric field gradients on a coarser k-mesh as a check (4 atoms, 5,292 k-points): 40 s on 4 vCPUs (Intel Xeon).", "r²SCAN single point (4 atoms, 2,560 k-points): 58 s on 4 vCPUs (Intel Xeon).", "Together these used 14 vCPU-minutes."]}}